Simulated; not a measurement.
{"material": "amorphous La₂O₃", "defect": "O vacancy", "method": "These results are calculated by density functional theory, in the hybrid HSE06 unless a key names another functional. The film is modelled by 6 periodic cells, with no surface, which were chosen from 9 for a low energy and a wide gap. First the learned potential PET-MAD-S 1.6 quenched them from the melt at about 400 K/ps, with springs to keep hot anions from pairing. r²SCAN then aged each by keeping whichever of over 100 local disturbances lowered it, and r²SCAN+rVV10 relaxed it to zero stress. Plain r²SCAN then relaxed its atoms once more. Each site is a random O atom of a cell. The film only relaxes about the defect, and isn't melted or annealed with it. The search can move the defect by a bond or more, and to another place at each charge. Our plane-wave PAW DFT code relaxed each charge at fixed volume and spin, first in r²SCAN (500 eV) from distorted starts and from the neighbouring charges' structures, and then in HSE06 (450 eV) from the best of those, at Γ. Spin–orbit coupling and zero-point motion are left out. Charged cells have Kumagai and Oba's correction, and vertical levels that of Gake et al., both in our own code, with the film's dielectric constants from perturbation theory in r²SCAN, at Γ in one to three of its cells. A carrier that is trapped away from the defect gets a point charge of its own, even in a neutral cell. Where such a neutral has one pair and no spin, the defect's point charge is shifted by the dipole of the ions' moves. With a distant carrier the correction is rough, and can be off by more than the error stated below.", "known_error": "In our tests, mostly on vacancies, H and main-group guests in oxides and nitrides, a site's thermodynamic level in HSE06 moved by 0.05 eV in VASP at the same structures (root mean square), by 0.2 in a cell four times as large, and by 0.2 with 60% more starts, which moved a mean of six sites by 0.1. Most hardly moved, and a few by 1 eV or more. Those starts moved HSE06's vertical levels by 0.4 eV, and formation energies in both HSE06 and r²SCAN by 0.2, apart from two sites in Si₃N₄. Where we compared them, HSE06's gaps of such cells lay from about 1.5 eV under measured ones (SiO₂ and AlN) to about 1 over (Nb₂O₅), so whether a level near an edge is in a real film's gap isn't settled.", "check_against_measurements": "In HSE06, eleven vertical levels in amorphous oxides were 0.9 eV from measured absorption, photoemission and detrapping energies (root mean square), which misses our bar of 0.6, though an absorption also has the attraction that these leave out. The error in a change was 1.2 eV, against 2.1 for predicting none. HSE06's thermodynamic levels in two silicate glasses failed against redox potentials in melts: under 80% of pairs were in order, and changes were worse than predicting none. A melt compensates each charge and these cells don't, and the errors follow the defect's charge, by about 1 eV for each unit.", "definitions": "A level is the Fermi level at which two relaxed charges are equal in energy, whatever barrier lies between them. A vertical level keeps the atoms of its first charge, and has no attraction between electron and hole. Each method's edges are its own highest filled and lowest empty levels of the same cell with nothing added. They can be tail states, and they and the film's own traps can lie on the miscoordinated atoms that a fast quench leaves. U is the level at which a charge gains an electron less that at which it loses one. It is given only at sites where every carrier is on or beside the defect, so its mean needn't be the difference of the mean levels. A carrier counts as spread if under about half of it lies in a sphere of 15 atoms' volume. So small a cell can't hold a shallow, hydrogen-like state. A state with no unpaired electron is spin-restricted. Some vertical levels' final states were also tried with two unpaired electrons, of parallel or opposed spins, and the lowest that is on or beside the defect counts. Each method has its own state of each charge, which is the lowest that it found before any correction, except that one with a spread carrier has to be 0.7 eV lower to count, and one with a carrier trapped elsewhere 0.5 eV. Charges that weren't tried can be lower, as the film itself can trap further carriers. A bond is any contact within 0.45 Å of the covalent radii's sum that no third atom bridges at over 80°. But two cations, or two anions, that have two N or O neighbours in common count as bonded only if they share a filled orbital near the gap. Formation energies have the Fermi level at the method's own valence edge, and exchange atoms with O₂ molecules. They leave out what the glass itself gained, where undoing the defect shows a gain. That as first relaxed is of the vacancy where it was made, with no search. An atom's spin or share is that in its Voronoi cell. Where a state lists contacts between the film's cations, two that have an N or O neighbour in common appear only if they share a filled orbital near the gap. A real bond can be missing from that list.", "charges_tried": ["+2", "+1", "0", "−1", "−2"], "site": "3 of 12", "place_angstrom": [3.26, 9.58, 5.79], "bonds_of_the_O_that_was_there_in_r2scan": "La at 2.42, La at 2.46, La at 2.48, La at 2.57 Å", "the_host_cells_atoms_by_number_of_bonds_in_r2scan": {"La": {"5": 4, "6": 26, "7": 11, "8": 1}, "O": {"3": 3, "4": 49, "5": 10, "6": 1}}, "structure_before_relaxing_made_from_the_r2scan_host": {"lattice_angstrom": [[12.016, 0.162, -0.108], [0.164, 12.496, -0.089], [-0.107, -0.09, 12.37]], "positions_angstrom": {"La1": [8.09, 1.04, 2.44], "La2": [10.42, 8.41, 5.29], "La3": [-0.1, 2.39, 2.33], "La4": [3.98, 11.62, 10.92], "La5": [6.99, 3.82, 8.95], "La6": [6.84, 1.63, 11.67], "La7": [10.46, 0.33, 5.22], "La8": [6.87, 6.96, 11.58], "La9": [8.24, 8.17, 2.29], "La10": [6.95, 2.65, 5.37], "La11": [9.88, 7.03, 9.17], "La12": [1.73, 8.96, 7.64], "La13": [0.61, 5.46, 6.5], "La14": [4.09, 5.59, 7.23], "La15": [5.44, 10.59, 2.0], "La16": [4.31, 4.54, 11.42], "La17": [10.5, 10.83, 1.85], "La18": [5.06, 8.24, 4.88], "La19": [2.74, 5.06, 3.24], "La20": [1.53, 2.1, 5.25], "La21": [10.28, 0.56, 11.14], "La22": [1.36, 2.12, 11.33], "La23": [0.82, 9.83, 11.17], "La24": [10.09, 4.97, 3.71], "La25": [1.81, 8.53, 3.94], "La26": [10.39, 3.1, 8.25], "La27": [7.29, 0.26, 8.06], "La28": [10.23, 10.38, 8.37], "La29": [7.69, 10.49, 11.68], "La30": [0.91, -0.04, 8.38], "La31": [6.61, 9.13, 8.41], "La32": [4.17, 1.62, 1.96], "La33": [3.94, 2.12, 8.11], "La34": [3.46, 7.8, 0.71], "La35": [1.84, 11.6, 1.88], "La36": [6.62, 4.45, 1.97], "La37": [7.77, 6.21, 6.21], "La38": [7.89, 10.69, 4.97], "La39": [4.38, 11.75, 5.57], "La40": [9.56, 4.2, 12.11], "La41": [11.58, 7.22, 1.03], "La42": [1.01, 6.06, 10.17], "O43": [9.82, 9.05, 0.65], "O44": [1.26, 7.61, 11.94], "O45": [11.86, 8.51, 9.18], "O46": [8.92, 2.59, 10.29], "O47": [5.72, 7.41, 7.06], "O48": [6.34, 10.86, 6.94], "O49": [0.58, 9.56, 2.28], "O50": [10.22, 6.06, 5.81], "O51": [6.15, 2.35, 3.12], "O52": [3.91, 8.79, 2.81], "O53": [0.32, 0.38, 3.64], "O54": [2.62, 3.73, 6.58], "O55": [11.26, 2.4, 12.38], "O56": [11.62, 11.53, 9.78], "O57": [3.37, 6.47, 4.98], "O58": [8.02, 0.51, 4.67], "O59": [4.53, 4.22, 9.1], "O60": [2.13, 6.62, 8.14], "O61": [2.72, 0.95, 9.76], "O62": [5.93, 1.59, 9.54], "O63": [8.09, 8.43, 10.17], "O64": [5.25, 2.86, 0.33], "O65": [6.81, 4.64, 11.18], "O66": [5.87, 10.48, 10.16], "O67": [5.72, 10.38, 4.26], "O68": [11.59, 5.16, 8.44], "O69": [8.32, 2.35, 7.31], "O70": [7.88, 10.73, 2.4], "O71": [11.08, 4.86, 1.6], "O72": [0.34, 4.13, 4.52], "O73": [11.8, 1.82, 9.55], "O74": [8.12, 6.11, 1.14], "O75": [1.67, 6.81, 2.33], "O76": [7.74, 4.77, 4.2], "O77": [6.17, 4.46, 6.73], "O78": [0.59, 7.74, 5.82], "O79": [8.89, 12.37, 12.69], "O80": [10.71, 6.13, 11.22], "O81": [5.46, 1.21, 6.56], "O82": [3.86, 12.18, 3.16], "O83": [8.54, 5.4, 8.36], "O84": [1.99, 4.29, 11.29], "O85": [2.57, 0.61, 6.73], "O86": [9.27, 11.73, 6.82], "O87": [14.35, 10.63, 9.37], "O88": [2.57, 0.74, 0.43], "O89": [5.75, -0.14, 0.42], "O90": [3.02, 10.16, 12.54], "O91": [4.43, 5.47, 1.65], "O92": [7.6, 8.12, 4.58], "O93": [12.02, 11.83, 0.25], "O94": [8.65, 11.66, 9.81], "O95": [4.6, 6.82, 11.29], "O96": [10.21, 10.54, 4.2], "O97": [9.96, 2.22, 3.42], "O98": [6.44, 8.77, 0.72], "O99": [10.35, 7.37, 3.17], "O100": [0.09, 10.6, 7.09], "O101": [2.34, 2.74, 2.95], "O102": [8.15, 2.97, 0.99], "O103": [11.69, 1.76, 6.62], "O104": [8.92, 8.48, 7.31]}}, "gap_in_hse06_ev": 4.67, "gap_in_r2scan_ev": 3.67, "levels": [{"charges": "+2/+1", "above_valence_edge_in_hse06_ev": 3.97, "below_conduction_edge_in_hse06_ev": 0.7, "above_valence_edge_in_r2scan_ev": 3.16}, {"charges": "+1/0", "above_valence_edge_in_hse06_ev": 4.22, "below_conduction_edge_in_hse06_ev": 0.45, "above_valence_edge_in_r2scan_ev": 3.37}, {"charges": "0/−1", "above_valence_edge_in_hse06_ev": 4.05, "below_conduction_edge_in_hse06_ev": 0.62, "above_valence_edge_in_r2scan_ev": 3.39}, {"charges": "−1/−2", "above_valence_edge_in_hse06_ev": 4.39, "below_conduction_edge_in_hse06_ev": 0.27, "above_valence_edge_in_r2scan_ev": 3.66}, {"charges": "+1/−1", "above_valence_edge_in_hse06_ev": 4.13, "below_conduction_edge_in_hse06_ev": 0.53, "above_valence_edge_in_r2scan_ev": 3.38}], "vertical_levels": [{"from_charge": "+1", "to_charge": "+2", "above_valence_edge_in_hse06_ev": 3.04, "below_conduction_edge_in_hse06_ev": 1.62}, {"from_charge": "0", "to_charge": "+1", "above_valence_edge_in_hse06_ev": 3.71, "below_conduction_edge_in_hse06_ev": 0.95}, {"from_charge": "−1", "to_charge": "0", "above_valence_edge_in_hse06_ev": 3.54, "below_conduction_edge_in_hse06_ev": 1.12}, {"from_charge": "−1", "to_charge": "−2", "above_valence_edge_in_hse06_ev": 4.85, "below_conduction_edge_in_hse06_ev": -0.19, "notes_on_hse06": ["Here it lies within the conduction band."]}, {"from_charge": "−2", "to_charge": "−1", "above_valence_edge_in_hse06_ev": 3.88, "below_conduction_edge_in_hse06_ev": 0.78}], "u_by_charge_in_hse06_ev": {"+1": 0.25, "0": -0.17, "−1": 0.34}, "neutral_formation_energy_as_first_relaxed_in_hse06_ev": 6.2, "neutral_formation_energy_as_first_relaxed_in_r2scan_ev": 6.31, "states_in_hse06": [{"charge": "+2", "unpaired_electrons": 0, "lowest_of_the_charges_tried_at_fermi_levels": "below 3.97 eV", "formation_energy_in_hse06_ev": -2.12, "formation_energy_in_r2scan_ev": -0.33, "correction_included_in_hse06_ev": 0.17, "O_atoms_that_moved_over_1.2_angstrom_and_may_have_moved_the_defect": 2, "unpaired_electrons_tried_in_either_method": [0], "starts": {"HSE06": 1, "r²SCAN": 17}, "largest_force_ev_per_angstrom": 0.028, "relaxed_positions_of_atoms_that_moved_over_0.15_angstrom": {"La1": [8.41, 1.24, 2.5], "La2": [10.28, 8.33, 5.23], "La3": [0.23, 2.45, 2.24], "La4": [4.12, 11.5, 10.61], "La7": [10.84, 0.2, 5.09], "La10": [6.96, 2.47, 5.49], "La19": [2.78, 5.2, 3.32], "La20": [1.49, 2.35, 5.4], "La27": [7.18, 0.18, 8.36], "La31": [6.92, 9.03, 8.21], "La32": [4.14, 1.74, 2.13], "La37": [7.79, 6.03, 6.2], "La38": [7.9, 10.88, 4.77], "La39": [4.05, 11.84, 5.34], "O46": [8.86, 2.54, 10.42], "O48": [3.15, 9.68, 5.76], "O51": [6.28, 2.17, 3.2], "O53": [0.54, 0.39, 3.67], "O54": [2.61, 3.81, 6.76], "O58": [8.44, 0.58, 4.79], "O62": [5.84, 1.57, 9.67], "O66": [6.01, 10.73, 9.56], "O67": [5.68, 10.49, 4.49], "O69": [8.23, 2.18, 7.51], "O72": [0.46, 4.33, 4.54], "O76": [7.83, 4.56, 4.28], "O81": [5.47, 0.85, 6.63], "O82": [3.89, 12.15, 2.99], "O83": [8.61, 5.21, 8.32], "O86": [8.06, 10.78, 7.13], "O87": [14.34, 10.62, 9.21], "O88": [2.1, 1.29, 0.92], "O89": [5.78, -0.43, 0.08], "O90": [3.0, 10.28, 12.39], "O94": [8.79, 11.67, 9.89], "O97": [10.29, 2.3, 3.3], "O100": [-0.26, 10.95, 6.95], "O101": [2.61, 2.87, 3.34], "O104": [9.06, 8.18, 7.38]}}, {"charge": "+1", "unpaired_electrons": 1, "carriers": "on or beside the defect", "lowest_of_the_charges_tried_at_fermi_levels": "above 3.97 eV and below 4.13 eV", "formation_energy_in_hse06_ev": 1.85, "formation_energy_in_r2scan_ev": 2.83, "correction_included_in_hse06_ev": 0.02, "O_atoms_that_moved_over_1.2_angstrom_and_may_have_moved_the_defect": 2, "atoms_with_most_spin": [{"atom": "La31", "spin": 0.17, "from_where_the_vacancy_was_made_angstrom": 4.4, "bonds": "O at 2.35, O at 2.36, O at 2.38, O at 2.40, O at 2.46 Å"}, {"atom": "La39", "spin": 0.17, "from_where_the_vacancy_was_made_angstrom": 2.4, "bonds": "O at 2.32, O at 2.35, O at 2.38, O at 2.46, O at 2.50 Å"}], "unpaired_electrons_tried_in_either_method": [1], "starts": {"HSE06": 1, "r²SCAN": 34}, "largest_force_ev_per_angstrom": 0.037, "relaxed_positions_of_atoms_that_moved_over_0.15_angstrom": {"La1": [8.41, 1.24, 2.49], "La2": [10.28, 8.33, 5.25], "La3": [0.22, 2.47, 2.24], "La4": [4.13, 11.47, 10.6], "La7": [10.82, 0.18, 5.12], "La10": [6.98, 2.49, 5.48], "La19": [2.81, 5.2, 3.34], "La20": [1.5, 2.32, 5.39], "La27": [7.18, 0.16, 8.31], "La31": [6.91, 9.05, 8.18], "La32": [4.14, 1.73, 2.13], "La37": [7.79, 6.03, 6.21], "La38": [7.88, 10.85, 4.75], "La39": [4.1, 11.81, 5.41], "O47": [5.83, 7.31, 7.0], "O48": [3.03, 9.7, 5.64], "O51": [6.29, 2.19, 3.19], "O53": [0.49, 0.4, 3.66], "O54": [2.63, 3.8, 6.75], "O58": [8.44, 0.57, 4.77], "O66": [6.1, 10.65, 9.74], "O69": [8.24, 2.15, 7.51], "O72": [0.47, 4.31, 4.54], "O76": [7.82, 4.6, 4.25], "O77": [6.16, 4.31, 6.77], "O81": [5.48, 0.94, 6.59], "O82": [3.86, 12.15, 2.98], "O83": [8.64, 5.18, 8.31], "O86": [8.18, 10.79, 7.12], "O88": [2.09, 1.3, 0.94], "O89": [5.76, -0.39, 0.1], "O90": [3.0, 10.28, 12.39], "O94": [8.8, 11.69, 9.87], "O97": [10.26, 2.34, 3.29], "O100": [-0.25, 10.95, 6.96], "O101": [2.61, 2.88, 3.33], "O104": [9.04, 8.14, 7.36]}}, {"charge": "0", "unpaired_electrons": 0, "carriers": "on or beside the defect", "formation_energy_in_hse06_ev": 6.07, "formation_energy_in_r2scan_ev": 6.2, "O_atoms_that_moved_over_1.2_angstrom_and_may_have_moved_the_defect": 2, "other_minima": [{"uncorrected_energy_over_this_in_hse06_ev": 0.04, "unpaired_electrons": 2}, {"uncorrected_energy_over_this_in_hse06_ev": 0.13, "unpaired_electrons": 0}], "unpaired_electrons_tried_in_either_method": [0, 2], "starts": {"HSE06": 3, "r²SCAN": 38}, "largest_force_ev_per_angstrom": 0.027, "relaxed_positions_of_atoms_that_moved_over_0.15_angstrom": {"La1": [8.42, 1.25, 2.49], "La2": [10.27, 8.35, 5.26], "La3": [0.23, 2.47, 2.24], "La4": [4.14, 11.42, 10.55], "La7": [10.81, 0.19, 5.11], "La10": [6.98, 2.49, 5.47], "La13": [0.6, 5.61, 6.53], "La19": [2.83, 5.21, 3.36], "La20": [1.5, 2.33, 5.39], "La27": [7.18, 0.14, 8.29], "La31": [6.88, 9.04, 8.17], "La32": [4.13, 1.75, 2.14], "La37": [7.81, 6.02, 6.21], "La38": [7.86, 10.85, 4.74], "La39": [4.09, 11.8, 5.42], "O47": [5.88, 7.25, 6.97], "O48": [2.88, 9.8, 5.55], "O51": [6.3, 2.2, 3.18], "O53": [0.48, 0.4, 3.63], "O54": [2.64, 3.81, 6.74], "O57": [3.36, 6.62, 5.13], "O58": [8.43, 0.57, 4.77], "O66": [6.13, 10.62, 9.77], "O69": [8.25, 2.14, 7.5], "O72": [0.48, 4.33, 4.55], "O76": [7.83, 4.6, 4.25], "O77": [6.18, 4.3, 6.78], "O78": [0.49, 7.88, 5.86], "O81": [5.48, 0.96, 6.57], "O82": [3.87, 12.16, 2.93], "O83": [8.65, 5.16, 8.31], "O86": [8.18, 10.77, 7.11], "O88": [2.07, 1.3, 0.95], "O89": [5.77, -0.41, 0.07], "O90": [3.0, 10.26, 12.37], "O94": [8.8, 11.7, 9.86], "O97": [10.26, 2.35, 3.29], "O100": [-0.31, 11.02, 6.95], "O101": [2.58, 2.9, 3.32], "O104": [9.05, 8.13, 7.37]}}, {"charge": "−1", "unpaired_electrons": 1, "carriers": "on or beside the defect", "lowest_of_the_charges_tried_at_fermi_levels": "above 4.13 eV and below 4.39 eV", "formation_energy_in_hse06_ev": 10.12, "formation_energy_in_r2scan_ev": 9.59, "correction_included_in_hse06_ev": 0.05, "O_atoms_that_moved_over_1.2_angstrom_and_may_have_moved_the_defect": 3, "atoms_with_most_spin": [{"atom": "La31", "spin": 0.11, "from_where_the_vacancy_was_made_angstrom": 4.4, "bonds": "O at 2.29, O at 2.34, O at 2.35, O at 2.51 Å"}, {"atom": "La38", "spin": 0.1, "from_where_the_vacancy_was_made_angstrom": 4.9, "bonds": "O at 2.27, O at 2.36, O at 2.40, O at 2.42, O at 2.43, O at 2.68 Å"}, {"atom": "La39", "spin": 0.1, "from_where_the_vacancy_was_made_angstrom": 2.5, "bonds": "O at 2.30, O at 2.37, O at 2.38, O at 2.39, O at 2.45 Å"}, {"atom": "La27", "spin": 0.1, "from_where_the_vacancy_was_made_angstrom": 5.6, "bonds": "O at 2.36, O at 2.38, O at 2.40, O at 2.44, O at 2.57, O at 2.73 Å"}], "unpaired_electrons_tried_in_either_method": [1], "starts": {"HSE06": 1, "r²SCAN": 43}, "largest_force_ev_per_angstrom": 0.036, "relaxed_positions_of_atoms_that_moved_over_0.15_angstrom": {"La1": [8.44, 1.2, 2.47], "La2": [10.25, 8.37, 5.32], "La3": [0.06, 2.33, 2.27], "La4": [4.17, 11.45, 10.6], "La7": [10.62, -0.05, 5.39], "La8": [6.86, 6.89, 11.76], "La10": [6.98, 2.5, 5.41], "La13": [0.48, 5.62, 6.61], "La15": [5.49, 10.72, 1.93], "La19": [2.56, 5.05, 3.6], "La20": [1.31, 2.32, 5.53], "La27": [7.22, 0.08, 8.22], "La31": [6.63, 8.8, 8.46], "La32": [4.07, 1.97, 2.26], "La37": [7.73, 6.05, 6.18], "La38": [7.83, 10.83, 4.82], "La39": [4.12, 11.82, 5.38], "O47": [5.75, 7.32, 6.86], "O48": [3.1, 9.68, 5.68], "O51": [6.37, 2.05, 3.11], "O53": [-0.11, 0.06, 3.33], "O57": [3.31, 6.65, 5.09], "O58": [8.39, 0.56, 4.7], "O64": [5.12, 2.78, 0.29], "O66": [6.09, 10.7, 9.62], "O69": [8.21, 2.19, 7.46], "O71": [11.24, 4.9, 1.6], "O72": [0.34, 4.34, 4.67], "O75": [1.83, 6.82, 2.28], "O76": [7.76, 4.63, 4.26], "O77": [6.12, 4.31, 6.75], "O78": [0.48, 7.85, 5.82], "O81": [5.47, 0.93, 6.53], "O83": [8.6, 5.23, 8.27], "O86": [9.06, 11.45, 6.82], "O87": [14.33, 10.66, 9.22], "O88": [2.11, 1.29, 0.93], "O89": [5.83, -0.42, 0.03], "O90": [3.02, 10.32, 12.38], "O91": [4.46, 4.22, 2.87], "O93": [12.09, 11.75, 0.11], "O94": [8.79, 11.7, 9.83], "O95": [4.93, 6.14, 12.91], "O96": [10.12, 10.4, 4.15], "O97": [10.11, 2.6, 3.29], "O98": [6.52, 8.95, 0.62], "O100": [-0.04, 10.75, 7.01], "O101": [2.17, 2.65, 3.42], "O103": [11.53, 1.67, 6.73], "O104": [8.88, 8.29, 7.44]}}, {"charge": "−2", "unpaired_electrons": 0, "carriers": "on or beside the defect", "lowest_of_the_charges_tried_at_fermi_levels": "above 4.39 eV", "formation_energy_in_hse06_ev": 14.51, "formation_energy_in_r2scan_ev": 13.26, "correction_included_in_hse06_ev": 0.23, "O_atoms_that_moved_over_1.2_angstrom_and_may_have_moved_the_defect": 3, "unpaired_electrons_tried_in_either_method": [0], "starts": {"HSE06": 1, "r²SCAN": 22}, "largest_force_ev_per_angstrom": 0.032, "relaxed_positions_of_atoms_that_moved_over_0.15_angstrom": {"La1": [8.45, 1.21, 2.47], "La2": [10.24, 8.37, 5.32], "La3": [0.06, 2.34, 2.27], "La4": [4.17, 11.43, 10.58], "La7": [10.61, -0.05, 5.39], "La8": [6.84, 6.89, 11.75], "La13": [0.48, 5.63, 6.62], "La15": [5.47, 10.73, 1.92], "La19": [2.58, 5.05, 3.64], "La20": [1.32, 2.31, 5.54], "La27": [7.22, 0.08, 8.19], "La31": [6.63, 8.82, 8.45], "La32": [4.08, 1.96, 2.28], "La37": [7.72, 6.05, 6.18], "La38": [7.81, 10.83, 4.81], "La39": [4.14, 11.82, 5.42], "O47": [5.76, 7.3, 6.87], "O48": [3.01, 9.72, 5.62], "O51": [6.39, 2.02, 3.09], "O53": [-0.12, 0.06, 3.32], "O54": [2.56, 3.82, 6.69], "O57": [3.3, 6.68, 5.12], "O58": [8.39, 0.56, 4.7], "O66": [6.14, 10.62, 9.78], "O67": [5.66, 10.53, 4.21], "O69": [8.21, 2.19, 7.44], "O72": [0.34, 4.35, 4.68], "O75": [1.84, 6.79, 2.28], "O78": [0.46, 7.86, 5.83], "O81": [5.45, 1.02, 6.5], "O82": [3.84, 12.25, 3.02], "O83": [8.6, 5.23, 8.28], "O86": [9.07, 11.45, 6.82], "O88": [2.1, 1.29, 0.93], "O89": [5.8, -0.38, 0.04], "O90": [3.01, 10.32, 12.38], "O91": [4.5, 4.19, 3.01], "O93": [12.07, 11.75, 0.11], "O95": [4.94, 6.08, 12.99], "O96": [10.13, 10.4, 4.16], "O97": [10.11, 2.6, 3.31], "O98": [6.5, 8.93, 0.61], "O100": [-0.04, 10.75, 7.02], "O101": [2.16, 2.66, 3.42], "O103": [11.54, 1.67, 6.73], "O104": [8.87, 8.29, 7.45]}}]}